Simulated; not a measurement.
{"formula": "Li2VF6", "space_group": "P4_2/mnm", "property": "magnetic ground state among collinear orders", "method": {"name": "r²SCAN+U (U = 1 eV on V)", "program": "dft", "known_error": "On oxides and halides with a U in our tests, it told rightly whether a magnet has a net moment or is an antiferromagnet in 158 of 184, missed measured ordered moments by 0.3 μB on average, and gave an order to 10 of 11 that really have none. Its competing phases and elements may have used one too. Put on one zero, their energies agreed within 0.13 meV per atom in nine of ten, but about one magnetic run in fifty ended in another state."}, "notes": ["The moments are spins alone, and a site's is that within a sphere whose radius is about 0.4 of its atom's shortest bond.", "In our tests on five chlorides and bromides, the gap in r²SCAN with a U was up to 1.5 eV too narrow. We have tested no fluoride, whose gap may be several eV too narrow.", "A U can give moments to a compound with one d electron that really has none, as it does the metal SrVO₃, and VO₂, whose ions really pair."], "caution": "Some of these results are doubtful; see the notes after them.", "values": {"magnetic_order": "ferromagnetic", "kind_of_order_is_decided_in_this_method": false, "net_moment_μB_per_formula_unit": 1.0, "magnetisation_T": 0.13, "site_moments_μB": {"V": 0.78}, "list_of_orders": [{"order": "spins opposed in none of the V–V pairs at 4.57 Å and all at 5.51 Å", "energy_meV_per_magnetic_atom": 0.0}, {"order": "spins opposed in none of the V–V pairs at 4.57 Å and half at 5.51 Å", "energy_meV_per_magnetic_atom": 0.0}, {"order": "parallel spins", "energy_meV_per_magnetic_atom": 0}, {"order": "spins opposed in half of the V–V pairs at 4.57 Å and half at 5.51 Å", "energy_meV_per_magnetic_atom": 0.1}, {"order": "spins opposed in all of the V–V pairs at 4.57 Å and half at 5.51 Å", "energy_meV_per_magnetic_atom": 0.2}]}, "structure": {"cell": {"a": 4.566, "c": 8.921}, "sites": [["Li", "4e", 0, 0, 0.3321], ["V", "2a", 0, 0, 0], ["F", "4f", 0.2809, 0.2809, 0], ["F", "8j", 0.305, 0.305, 0.3453]], "relaxed_in": "r²SCAN+U (U = 1 eV on V)", "starting_structure": "a calculated one from the Materials Project"}, "ground_state": {"method": "r²SCAN+U", "program": "dft", "energy_above_hull_meV_per_atom": 0}, "notes_on_the_results": {"notes": ["By their coarse meshes of k-points, the list's energies can be several meV off.", "The lowest orders that were compared lie within 1 meV per magnetic atom of each other, so in this method the crystal would order only below about 10 K, if at all, unless other pairs of spins couple more strongly.", "The magnetic order is undecided, since the lowest states are too close to rank with confidence. One of them has opposed spins and no net moment, and the values are for another.", "This is the lowest state found from six collinear starts. The list's distances and energies, per V, are from rougher runs with fewer k-points, on the structure relaxed from parallel spins. With the full k-points, and relaxed only where that promised a gain, the best other state lies within 0.1 meV per V of it. In the rougher runs, an opposed order at +0.2 meV per V has a gap in r²SCAN+U that is 0.09 eV wider than parallel spins'. The list leaves out the state without moments, which lies at +930.", "The electrons with a U may settle in several states, and this is the lowest that a search found in this cell."]}}